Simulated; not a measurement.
{"formula": "KHg2VBr8", "space_group": "P-1", "property": "relaxed structure and formation energy", "method": {"name": "r²SCAN+rVV10", "program": "dft"}, "notes": ["A learned potential took the relaxation's first steps, and DFT finished it. No distortion of lower symmetry was looked for, except any that an order of spins or orbitals brings, so the crystal may be unstable against one.", "The values with spin–orbit coupling rest on a further run, with no atom moved and the spins started along c. All the others leave it out.", "The hull is built from a list of measured and predicted phases of these elements, in the same method. Most of those were relaxed by a learned potential and then loosely by DFT, which in a few left the potential's cell as it was.", "In our tests the cohesive energies of 22 transition metals missed by 0.4 eV per atom on average, and a compound carries its elements' errors in proportion.", "A label such as Br1 counts that element's sites, in the structure's order.", "Our list of phases has no other structure of this formula, so none was compared.", "Its gap is called direct or indirect in the zone of the magnetic cell, which is twice as large as the crystal's primitive cell and folds its bands.", "Without a U, the gap in r²SCAN+rVV10 of a compound with moments on an open d shell can be several times too narrow.", "r²SCAN+rVV10 can choose the wrong magnetic order, or give one to a crystal that really has none."], "caution": "Some of these results are doubtful; see the notes after them.", "structure": {"cell": {"a": 6.664, "b": 6.867, "c": 8.898, "alpha": 113.29, "beta": 90.31, "gamma": 99.55}, "sites": [["K", "1a", 0, 0, 0], ["Hg", "2i", 0.4933, 0.2344, 0.7812], ["V", "1b", 0, 0, 0.5], ["Br", "2i", 0.0771, 0.719, 0.224], ["Br", "2i", 0.1545, 0.81, 0.6436], ["Br", "2i", 0.3484, 0.2401, 0.5155], ["Br", "2i", 0.4674, 0.275, 0.0777]], "relaxed_in": "r²SCAN+rVV10", "before_relaxation": {"source": "a calculated one from the Alexandria database", "space_group": "P-1", "cell": {"a": 6.814, "b": 7.567, "c": 9.26, "alpha": 113.04, "beta": 90.81, "gamma": 97.09}, "sites": [["K", "1a", 0, 0, 0], ["Hg", "2i", 0.4711, 0.2579, 0.786], ["V", "1b", 0, 0, 0.5], ["Br", "2i", 0.1237, 0.7724, 0.2386], ["Br", "2i", 0.1933, 0.8586, 0.6492], ["Br", "2i", 0.297, 0.2645, 0.5358], ["Br", "2i", 0.4412, 0.2865, 0.0735]]}}, "values": {"formation_energy_eV_per_atom": -0.96, "energy_above_hull_meV_per_atom": 37, "cohesive_energy_eV_per_atom": 2.56, "band_gap_eV": 0.89, "gap_is_direct": false, "least_direct_gap_eV": 0.9, "density_g_per_cm3": 5.1, "volume_Å3_per_atom": 30.64, "magnetic_order": "antiferromagnetic", "kind_of_order_is_decided_in_this_method": true, "net_moment_μB_per_formula_unit": 0.0, "formation_energy_with_spin_orbit_eV_per_atom": -0.955, "band_gap_with_spin_orbit_eV": 0.88, "dimensions_of_bonding": 3, "is_polar": false, "nearest_neighbours_Å": {"V–Br": 2.48, "Hg–Br": 2.55, "K–Br": 3.17}, "neighbours": {"K": "6 Br (2 at 3.17, 2 at 3.28 and 2 at 3.36 Å)", "Hg": "5 Br at 2.55 to 3.17 Å [1 more Br at 3.62 Å]", "V": "6 Br (2 at 2.48, 2 at 2.57 and 2 at 2.58 Å) [VBr₆ octahedron]", "Br1": "1 V at 2.57 Å, 1 Hg at 2.83 Å (V–Br–Hg 107°) and 1 K at 3.36 Å", "Br2": "1 V at 2.48 Å, 1 K at 3.17 Å and 1 Hg at 3.17 Å", "Br3": "1 Hg at 2.57 Å and 1 V at 2.58 Å (Hg–Br–V 96°)", "Br4": "2 Hg at 2.55 and 3.06 Å and 1 K at 3.28 Å"}, "shortest_distances_of_other_pairs_Å": {"Hg–V": 3.82}, "lowest_mixture_of_other_formulas": [{"formula": "KHgBr3", "space_group": "Pnma", "share_of_atoms": 0.417, "formation_energy_eV_per_atom": -1.136, "structure_is_by_analogy": true}, {"formula": "VBr3", "space_group": "R-3", "share_of_atoms": 0.333, "formation_energy_eV_per_atom": -1.164, "structure_is_by_analogy": true}, {"formula": "HgBr2", "space_group": "Cmc2_1", "share_of_atoms": 0.25, "formation_energy_eV_per_atom": -0.542, "structure_is_from": "the Materials Project"}], "energy_above_that_mixture_meV_per_atom": 37}, "notes_on_the_results": {"notes": ["The crystal's relaxation moved far from the starting structure.", "Through its 5 Br, Hg shares edges with 1 Hg and 1 V, and a corner with 1 V. Through its 6 Br, V shares edges with 2 Hg, and corners with 2 Hg. That count leaves out K.", "The strongest bonds, judged by their lengths, form a three-dimensional network, which would be layers without the Hg–Br bonds of 3.06 Å or more.", "The formation energy is relative to bcc K, solid Hg, bcc V and solid Br₂."], "on_the_method": {"known_error": "On compounds with a large volume per atom in our tests, it missed measured formation enthalpies by 0.06 eV per atom and volumes by 1.7% on average. Its competing phases and elements may have used any of our builds. Put on one zero, their energies agreed within 0.13 meV per atom in nine of ten, but about one magnetic run in fifty ended in another state."}}, "run_times": {"relaxation_and_ground_state": ["The learned potential PET-OMat, first guess at the structure, which DFT may not use (12 atoms): 9 s on 4 vCPUs (AMD EPYC).", "r²SCAN+rVV10 single point, 20 runs (spin-polarised): from 9 s (12 atoms, 36 k-points, light settings) to 43 s (24 atoms, 18 k-points, light settings) on 16 vCPUs, summing to 6.4 min.", "r²SCAN+rVV10 single point (12 atoms, 36 k-points, light settings): 10 s on 4 vCPUs (Intel Xeon).", "r²SCAN+rVV10 relaxation, 5 runs (spin-polarised): from 20 s (12 atoms, 60 k-points, 2 steps) to 2.2 min (24 atoms, 60 k-points, 2 steps) on 16 vCPUs, summing to 4.4 min.", "r²SCAN+rVV10 single point with band energies, 4 runs (24 atoms, spin-polarised): from 30 s (20 k-points, bands at 13 k-points) to 2.2 min (60 k-points, bands at 30 k-points) on 16 vCPUs, summing to 4.8 min.", "r²SCAN+rVV10+SOC single point with band energies (24 atoms, 20 k-points, bands at 13 k-points): 2.8 min on 16 vCPUs (Intel Xeon).", "Together these used 4.9 vCPU-hours."]}}